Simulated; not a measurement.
{"formula": "Sc5Co4In", "space_group": "P4/mmm", "property": "magnetic ground state among collinear orders", "method": {"name": "r²SCAN", "program": "dft", "known_error": "On metals of V to Ni other than oxides and halides in our tests, it told rightly whether a magnet has a net moment or is an antiferromagnet in 82 of 96, made strong magnets' net moments 14% too large on average, and gave moments to 13 of 22 that have no magnetic order. Its competing phases and elements may have used any of our builds. Put on one zero, their energies agreed within 0.13 meV per atom in nine of ten, but about one magnetic run in fifty ended in another state."}, "notes": ["The moments are spins alone, and a site's is that within a sphere whose radius is about 0.4 of its atom's shortest bond.", "A label such as Sc1 counts that element's sites, in the structure's order.", "The polarisation is averaged over about 0.1 eV.", "Moments that are too large can reverse the polarisation's sign, as they do in iron.", "r²SCAN puts the magnetic metals Cr, Fe and Co too low in energy beside many of their compounds, so one that has been made can seem unstable, most of all where that element is among its competing phases.", "In our tests r²SCAN made most magnetic metals' net moments too large, a few by over half. A weak moment can be several times too large, and even a large one may not be real."], "caution": "Some of these results are doubtful; see the notes after them.", "structure": {"cell": {"a": 3.186, "c": 16.73}, "sites": [["Sc", "1a", 0, 0, 0], ["Sc", "2g", 0, 0, 0.186], ["Sc", "2g", 0, 0, 0.3705], ["Co", "2h", 0.5, 0.5, 0.0939], ["Co", "2h", 0.5, 0.5, 0.2844], ["In", "1d", 0.5, 0.5, 0.5]], "relaxed_in": "r²SCAN", "starting_structure": "a calculated one from the Alexandria database"}, "values": {"magnetic_order": "ferromagnetic", "kind_of_order_is_decided_in_this_method": false, "net_moment_μB_per_formula_unit": 1.67, "magnetisation_T": 0.11, "site_moments_μB": {"Sc1": -0.42, "Sc2": -0.37, "Sc3": -0.2, "Co1": 1.22, "Co2": 1.33, "In": 0.04}, "spin_polarisation_at_fermi_level_percent": 19, "list_of_orders": [{"order": "parallel spins", "energy_meV_per_magnetic_atom": 0}, {"order": "spins opposed in none of the Co1–Co1 pairs at 3.14 Å, none at 3.19 Å, none of the Co1–Co2 pairs at 3.19 Å and all of the Co2–Co2 pairs at 7.21 Å", "energy_meV_per_magnetic_atom": 2.4}, {"order": "spins opposed in all of the Co1–Co1 pairs at 3.14 Å, none at 3.19 Å, none of the Co1–Co2 pairs at 3.19 Å and all of the Co2–Co2 pairs at 7.21 Å", "energy_meV_per_magnetic_atom": 20}]}, "ground_state": {"method": "r²SCAN", "program": "dft", "energy_above_hull_meV_per_atom": 4}, "notes_on_the_results": {"notes": ["By their coarse meshes of k-points, the list's energies can be several meV off.", "The magnetic order is undecided, since the lowest states are too close to rank with confidence. One of them has opposed spins and no net moment, and the values are for another. The opposed moments on Sc are too small to count in the order's name, and over 0.5 μB they would make it ferrimagnetic.", "This is the lowest state found from 29 collinear starts. The list's distances and energies, per Co, are from rougher runs with fewer k-points, on the structure relaxed from parallel spins. With the full k-points, and relaxed only where that promised a gain, the best other state lies 3.9 meV per Co higher. The list leaves out further states, from +22 up."]}}